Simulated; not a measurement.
{"formula": "Sr3MnHf2O9", "space_group": "P-3m1", "property": "refractive index and optical absorption", "method": {"name": "r²SCAN+U by independent particles, moved to HSE06's gap, without excitons, local fields, phonons or spin–orbit coupling", "program": "dft", "known_error": "We have no test on magnets, and in our tests on 54 other crystals with direct gaps over 1.2 eV, it missed the refractive index measured below the gap by 3% on average."}, "notes": ["In a magnet one shift for all transitions is crude, and those within an ion's own shell, which colour many such crystals, are missing.", "The onsets share the error of HSE06's gap. In our tests on 44 magnetic insulators of 3d metals, HSE06 missed the measured gap, mostly an edge of absorption, by 0.7 eV on average, and was usually too wide.", "The remaining notes are on the crystal's structure and ground state.", "In our tests on oxides, the gap in r²SCAN with a U missed measured ones by 0.5 eV on average, and was about as often too wide as too narrow.", "r²SCAN+U can choose the wrong magnetic order, or give one to a crystal that really has none."], "caution": "Some of these results are doubtful; see the notes after them.", "values": {"refractive_index_at_long_wavelengths": 2.09, "electronic_permittivity": 4.36, "refractive_index_at_589_nm": 2.15, "birefringence_at_long_wavelengths": 0.001, "birefringence_at_589_nm": 0.002, "abbe_number": 25, "onset_of_direct_absorption_at_1_per_μm_eV": 4.37, "onset_above_band_gap_eV": 0.37, "onset_of_direct_absorption_at_10_per_μm_eV": 4.48, "direct_absorption_at_589_nm_per_μm": 0, "efficiency_of_an_ideal_solar_cell_0.5_μm_thick_by_direct_absorption_percent": 0.0}, "structure": {"cell": {"a": 5.658, "c": 6.942}, "sites": [["Sr", "1a", 0, 0, 0], ["Sr", "2d", "1/3", "2/3", 0.3374], ["Mn", "1b", 0, 0, 0.5], ["Hf", "2d", "1/3", "2/3", 0.8236], ["O", "3e", 0.5, 0, 0], ["O", "6i", 0.1594, 0.8406, 0.6571]], "relaxed_in": "r²SCAN+U (U = 1.7 eV on Mn)", "starting_structure": "a calculated one from the Alexandria database"}, "ground_state": {"method": "r²SCAN+U", "program": "dft", "energy_above_hull_meV_per_atom": 18, "magnetic_order": "antiferromagnetic"}, "notes_on_the_results": {"notes": ["Every transition is moved up by 1.16 eV, which makes the least direct gap 4.03 eV, as in HSE06. The band gap in HSE06 is 4.00 eV, and without phonons nothing is absorbed between the two.", "The transition across r²SCAN+U's least direct gap is forbidden or nearly so: its Kane energy 2|p|²/m is under 0.01 eV. The first transition at that point whose mean Kane energy is 1 eV or more lies 0.94 eV higher.", "Direct absorption that is under 1 per μm, but can still matter in a thick piece, begins at the least direct gap of 4.03 eV.", "The polarisations' onsets lie close together: their spread, from where one reaches 1 per μm to where all do, is 0.04 eV.", "Up to 11 eV, the mean ε₂, smoothed, has peaks of 3.6 at 5.3 eV, 3.4 at 6.6 eV and 7.3 at 8.4 eV.", "The order of its spins splits polarisations that the given structure makes alike, so the spread of the onsets is unsure, and the birefringence may owe something to that order."]}, "run_times": {"this_property": ["HSE06 single point with band energies (30 atoms, 18 k-points, bands at 8 k-points, spin-polarised): 1.7 min on 16 vCPUs (AMD EPYC).", "r²SCAN+U single point with independent-particle optics, 2 runs (30 atoms, 144 k-points, spin-polarised): 2.4 min (1 k-point for the optics, 106 empty bands) and 53 min (145 empty bands) on 16 vCPUs (AMD EPYC).", "Together these used 15 vCPU-hours."]}}